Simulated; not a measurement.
{"material": "amorphous SiO₂/largely crystalline HfO₂ with an oxide layer of 75% Al and 25% Ag", "family": "dipole layers between amorphous silica and largely crystalline hafnia", "design": {"dopant": "Al", "codopant": "Ag", "share": 25}, "added_cations_1e14_per_cm2": {"Ag": 1.81, "Al": 5.44}, "method": "Learned potentials made this structure. NEP89 quenched the two films, and PET-MAD relaxed them, and then, with every mass set to 25 u, melted the middle of the stack at 5000 K, held it at 3200 K for 4.5 ps, cooled it to 1400 K in 9 ps and then to 100 K, and relaxed it. r²SCAN at 500 eV (PAW, Γ point, dipole correction) then relaxed it for up to 12 steps, towards 0.12 eV/Å. Atoms tagged 0 stayed where the potentials put them, and those tagged 2 moved as one body. The undoped stacks' and crystalline oxides' values were calculated beforehand in the DFT code, with the same PAW files. A threshold shift is the vacuum step of a blank, which is the same stack with a layer of HfO₂, less this stack's.", "check_against_measurements": "This method missed its check: for six elements, differences between mean shifts were 0.32 V off, where 0.25 was allowed and predicting no change gives 0.44. That supports a large change's direction, and not its size. The other quantities are unchecked. No measured shift was compared for Ag. Measured with Al alone, in other stacks: +40 mV for each 10¹⁴/cm² (Suarez-Segovia et al., IEEE Electron Device Letters), and +0.12 V for 0.56 nm of its oxide (Zheng et al., IEEE Transactions on Electron Devices, 2022).", "limits": "There is no silicon channel, gate metal or fixed charge, and the layer was put at the interface by hand. The potentials have no explicit long-range electrostatics. PET-MAD's energies favour large dipoles more than r²SCAN's do, so it probably exaggerates differences between layers. The slab's free faces can set its gap. The melt's height is fixed by an assumed volume for each oxide, which the added thickness mostly repeats.", "note": "This is one small glass. Its step scatters from glass to glass by 0.6 to 1.2 V, depending on the layer, so only the mean of many is a prediction. A state's shares are as the DFT code divides it among the atoms, and another division would give other shares.", "zero_of_the_shifts": "The blank only adds HfO₂ to HfO₂, which should shift nothing, yet its vacuum step lies 0.26 ± 0.05 V from that of the stack with no layer, for an unknown cause. So the zero of these shifts is unsure by about that much, and those from the blank were mostly more negative than the measured ones.", "threshold_shift_of_all_cells_V": {"mean": -0.353, "standard_error": 0.078, "cells": 125, "mean_from_the_stack_with_no_layer": -0.095}, "r2SCAN": {"vacuum_step_hafnia_less_silica_eV": -0.911, "slab_gap_eV": 3.446, "highest_filled_state_shares": {"O": 0.52, "Si": 0.03, "Hf": 0.0, "Al": 0.0, "Ag": 0.45}, "lowest_empty_state_shares": {"O": 0.54, "Si": 0.06, "Hf": 0.08, "Al": 0.05, "Ag": 0.27}, "threshold_shift_V": 0.364, "largest_force_left_eV_per_angstrom": 0.086, "dopants": {"Ag": {"effective_coordination_number": 4.0, "oxygen_bond_angstrom": 2.393, "share_of_its_oxygens_on_Si": 1.0, "share_of_its_oxygens_on_Hf": 0.0}, "Al": {"effective_coordination_number": 3.93, "oxygen_bond_angstrom": 1.762, "share_of_its_oxygens_on_Si": 0.35, "share_of_its_oxygens_on_Hf": 0.55}}, "Si_O_Si_bridges": 42, "oxygens_on_one_Si": 12, "O_O_bonds": 0}, "structure_from_the_learned_potentials": {"cell_angstrom": [10.5, 10.5, 29.0], "elements": "O O Si Si O O O O O Si O O O Si Si Si O O Si O Si O O Si O Si O Si O O O O O O O Si Si O Si O Si Si Si O O O Si Si O Si O O O O Si O O Si O O O O O O Si O O O O O Si O Hf O O O O Hf Hf Hf O O O O O Hf O Hf O Hf O O O O Hf Hf O O Hf O O O Hf Hf Hf O O O O Hf O O Hf O O Hf Hf O O O O O O O O Hf O Hf O O O O Hf O O O Hf Hf O Hf O O Hf O O Al O O O Al O O Ag Al Al Al Al O Ag O O O", "tags": "010111000101001111101011001110110110000000100001010000011011101101010011221212221111212121112222121211121222112221121122122111121112122122211212111111111111111111", "positions_angstrom": [[4.548, 9.423, 6.51], [9.892, 3.461, 9.589], [1.286, 8.733, 9.119], [0.748, 2.607, 9.94], [7.025, 1.947, 14.364], [3.36, 0.718, 10.729], [8.358, 1.677, 8.68], [8.595, 7.397, 7.973], [8.01, 4.345, 7.785], [4.709, 6.187, 10.488], [7.079, 8.586, 6.02], [0.82, 1.511, 11.191], [4.397, 6.359, 8.897], [4.321, 5.8, 7.4], [5.71, 8.264, 12.296], [1.93, 0.273, 11.374], [9.007, 9.125, 10.211], [7.315, 2.956, 11.315], [8.172, 6.668, 12.029], [0.946, 1.65, 8.662], [9.316, 7.636, 9.436], [2.76, 8.645, 8.431], [5.83, 1.158, 9.862], [6.009, 3.216, 14.617], [8.089, 6.135, 5.794], [7.242, 4.876, 6.441], [4.771, 8.798, 13.514], [4.322, 1.763, 9.965], [9.024, 7.974, 12.491], [6.336, 0.711, 5.538], [4.82, 7.71, 11.062], [3.442, 5.508, 11.243], [6.229, 2.314, 7.577], [6.706, 7.058, 12.704], [2.639, 3.329, 12.707], [0.662, 1.818, 7.051], [0.393, 9.435, 6.444], [3.767, 2.085, 8.512], [6.037, 2.273, 5.98], [2.039, 2.406, 6.475], [8.977, 3.139, 8.249], [6.831, 1.205, 8.578], [0.663, 1.168, 15.79], [0.237, 0.528, 6.145], [6.647, 10.227, 7.957], [4.456, 2.57, 5.839], [3.451, 2.866, 7.094], [8.47, 9.339, 11.777], [1.895, 8.942, 6.002], [3.061, 3.941, 11.33], [9.952, 2.892, 6.966], [6.951, 3.549, 5.468], [3.434, 4.455, 7.377], [9.718, 8.455, 5.851], [8.378, 7.651, 6.386], [4.387, 3.125, 10.808], [1.894, 3.69, 10.21], [3.227, 8.516, 6.857], [8.781, 0.091, 12.765], [8.516, 6.62, 10.417], [2.173, 10.307, 12.889], [3.613, 6.975, 6.53], [5.941, 4.157, 13.275], [6.036, 5.301, 10.836], [6.135, 9.835, 6.46], [9.653, 1.009, 15.292], [0.512, 7.299, 9.296], [8.238, 5.117, 12.435], [0.296, 9.447, 8.057], [5.799, 5.492, 6.834], [6.833, 4.332, 11.921], [1.396, 9.509, 10.517], [1.54, 0.153, 22.002], [5.374, 8.907, 21.523], [9.29, 0.035, 19.58], [0.171, 0.156, 23.475], [9.338, 6.965, 19.225], [9.377, 1.902, 23.102], [1.539, 7.153, 22.001], [9.377, 8.901, 23.105], [6.676, 5.414, 17.955], [0.802, 1.47, 17.447], [6.55, 0.172, 19.886], [6.222, 9.276, 17.717], [5.42, 7.156, 23.481], [0.412, 8.307, 16.257], [8.231, 0.152, 23.53], [5.302, 5.634, 19.436], [2.652, 1.903, 21.718], [0.282, 5.594, 19.108], [1.27, 7.173, 19.953], [6.684, 3.512, 19.829], [0.172, 7.155, 23.476], [8.231, 3.653, 23.529], [4.124, 8.901, 23.106], [6.788, 7.153, 22.007], [2.077, 4.9, 18.011], [0.124, 5.408, 21.518], [10.277, 8.633, 19.47], [7.9, 1.903, 21.719], [1.372, 0.467, 19.804], [4.154, 7.184, 19.018], [7.584, 3.534, 18.072], [1.539, 3.653, 22.001], [5.268, 8.76, 19.443], [8.231, 7.152, 23.532], [5.42, 0.154, 23.48], [7.9, 5.404, 21.718], [3.33, 2.013, 18.155], [5.066, 1.847, 19.38], [7.902, 8.902, 21.719], [5.42, 3.654, 23.481], [4.124, 5.402, 23.107], [2.223, 4.69, 15.018], [6.319, 1.826, 17.844], [4.124, 1.901, 23.108], [2.389, 0.162, 18.129], [2.104, 7.728, 15.183], [0.125, 8.907, 21.518], [5.374, 5.407, 21.524], [6.53, 7.214, 19.971], [0.171, 3.654, 23.474], [2.979, 3.654, 23.529], [6.61, 7.464, 15.856], [6.788, 9.391, 11.743], [10.327, 1.901, 19.303], [4.227, 3.848, 19.544], [6.789, 0.152, 22.008], [4.034, 10.401, 19.27], [1.282, 3.427, 19.852], [1.176, 9.03, 18.06], [2.979, 0.152, 23.53], [2.489, 5.944, 16.34], [0.124, 1.908, 21.516], [2.653, 8.903, 21.715], [8.779, 1.839, 17.891], [9.376, 5.402, 23.103], [6.788, 3.653, 22.007], [5.373, 1.908, 21.523], [2.998, 9.349, 14.43], [9.421, 3.97, 18.886], [2.978, 7.152, 23.528], [7.766, 0.146, 18.235], [2.652, 5.403, 21.717], [9.464, 7.899, 15.06], [2.69, 3.516, 18.793], [1.638, 2.076, 14.97], [7.271, 9.886, 15.348], [1.433, 10.173, 15.759], [8.201, 0.637, 14.411], [4.422, 5.953, 16.445], [6.701, 4.156, 15.815], [9.282, 2.4, 12.091], [5.74, 9.126, 16.009], [6.113, 5.8, 16.311], [8.124, 8.394, 15.949], [2.836, 3.197, 14.416], [8.998, 9.076, 17.381], [6.147, 1.191, 12.264], [0.552, 6.556, 17.152], [4.49, 2.789, 14.908], [4.133, 9.775, 16.0]]}, "structure_after_r2SCAN": {"cell_angstrom": [10.5, 10.5, 29.0], "elements": "O O Si Si O O O O O Si O O O Si Si Si O O Si O Si O O Si O Si O Si O O O O O O O Si Si O Si O Si Si Si O O O Si Si O Si O O O O Si O O Si O O O O O O Si O O O O O Si O Hf O O O O Hf Hf Hf O O O O O Hf O Hf O Hf O O O O Hf Hf O O Hf O O O Hf Hf Hf O O O O Hf O O Hf O O Hf Hf O O O O O O O O Hf O Hf O O O O Hf O O O Hf Hf O Hf O O Hf O O Al O O O Al O O Ag Al Al Al Al O Ag O O O", "tags": "010111000101001111101011001110110110000000100001010000011011101101010011221212221111212121112222121211121222112221121122122111121112122122211212111111111111111111", "positions_angstrom": [[4.548, 9.423, 6.51], [9.909, 3.466, 9.578], [1.286, 8.733, 9.119], [0.766, 2.618, 9.934], [7.183, 1.924, 14.247], [3.377, 0.74, 10.725], [8.358, 1.677, 8.68], [8.595, 7.397, 7.973], [8.01, 4.345, 7.785], [4.75, 6.189, 10.475], [7.079, 8.586, 6.02], [0.843, 1.526, 11.189], [4.397, 6.359, 8.897], [4.321, 5.8, 7.4], [5.805, 8.252, 12.261], [1.953, 0.285, 11.368], [9.057, 9.105, 10.179], [7.382, 2.953, 11.17], [8.227, 6.632, 12.0], [0.946, 1.65, 8.662], [9.333, 7.619, 9.42], [2.76, 8.645, 8.431], [5.833, 1.137, 9.861], [6.146, 3.171, 14.524], [8.089, 6.135, 5.794], [7.242, 4.876, 6.441], [4.91, 8.827, 13.487], [4.339, 1.769, 9.955], [9.093, 7.932, 12.454], [6.336, 0.711, 5.538], [4.889, 7.712, 11.044], [3.49, 5.516, 11.247], [6.229, 2.314, 7.577], [6.772, 7.03, 12.682], [2.723, 3.287, 12.658], [0.662, 1.818, 7.051], [0.393, 9.435, 6.444], [3.767, 2.085, 8.512], [6.037, 2.273, 5.98], [2.039, 2.406, 6.475], [8.977, 3.139, 8.249], [6.831, 1.205, 8.578], [0.817, 1.156, 15.723], [0.237, 0.528, 6.145], [6.647, 10.227, 7.957], [4.456, 2.57, 5.839], [3.451, 2.866, 7.094], [8.56, 9.306, 11.745], [1.895, 8.942, 6.002], [3.105, 3.947, 11.294], [9.952, 2.892, 6.966], [6.951, 3.549, 5.468], [3.434, 4.455, 7.377], [9.718, 8.455, 5.851], [8.378, 7.651, 6.386], [4.434, 3.157, 10.744], [1.914, 3.703, 10.197], [3.227, 8.516, 6.857], [8.907, 0.063, 12.705], [8.544, 6.592, 10.389], [2.23, 10.307, 12.871], [3.613, 6.975, 6.53], [6.01, 4.09, 13.175], [6.086, 5.307, 10.784], [6.135, 9.835, 6.46], [9.801, 1.001, 15.228], [0.512, 7.299, 9.296], [8.29, 5.077, 12.391], [0.296, 9.447, 8.057], [5.799, 5.492, 6.834], [6.893, 4.305, 11.825], [1.408, 9.524, 10.51], [1.787, 0.129, 21.89], [5.622, 8.884, 21.411], [9.527, 0.006, 19.481], [0.418, 0.133, 23.363], [9.585, 6.97, 19.121], [9.624, 1.879, 22.99], [1.786, 7.13, 21.889], [9.624, 8.878, 22.993], [6.91, 5.378, 17.836], [1.01, 1.435, 17.37], [6.789, 0.148, 19.778], [6.46, 9.258, 17.612], [5.667, 7.132, 23.369], [0.587, 8.273, 16.158], [8.478, 0.129, 23.418], [5.533, 5.626, 19.314], [2.898, 1.879, 21.606], [0.515, 5.58, 18.997], [1.52, 7.154, 19.833], [6.936, 3.481, 19.728], [0.419, 7.132, 23.363], [8.478, 3.63, 23.417], [4.371, 8.878, 22.994], [7.035, 7.13, 21.895], [2.309, 4.882, 17.906], [0.371, 5.385, 21.406], [10.544, 8.622, 19.372], [8.146, 1.88, 21.607], [1.615, 0.416, 19.699], [4.39, 7.176, 18.899], [7.826, 3.513, 17.986], [1.786, 3.63, 21.889], [5.504, 8.739, 19.338], [8.478, 7.129, 23.42], [5.667, 0.131, 23.368], [8.147, 5.38, 21.606], [3.548, 1.99, 18.059], [5.3, 1.82, 19.265], [8.149, 8.879, 21.607], [5.667, 3.631, 23.369], [4.37, 5.379, 22.995], [2.472, 4.713, 14.916], [6.549, 1.81, 17.733], [4.371, 1.878, 22.996], [2.633, 0.131, 18.016], [2.299, 7.721, 15.088], [0.372, 8.884, 21.406], [5.62, 5.384, 21.412], [6.761, 7.187, 19.854], [0.418, 3.631, 23.361], [3.226, 3.63, 23.417], [6.794, 7.442, 15.768], [6.884, 9.368, 11.709], [10.566, 1.874, 19.215], [4.474, 3.828, 19.421], [7.036, 0.128, 21.896], [4.271, 10.376, 19.154], [1.533, 3.399, 19.745], [1.416, 9.002, 17.932], [3.226, 0.129, 23.418], [2.712, 5.952, 16.251], [0.371, 1.884, 21.404], [2.9, 8.88, 21.603], [9.011, 1.823, 17.827], [9.623, 5.379, 22.991], [7.035, 3.63, 21.895], [5.62, 1.885, 21.411], [3.136, 9.368, 14.39], [9.666, 3.96, 18.78], [3.225, 7.129, 23.416], [8.013, 0.125, 18.139], [2.899, 5.38, 21.605], [9.64, 7.826, 14.975], [2.932, 3.503, 18.682], [1.77, 2.104, 14.927], [7.432, 9.848, 15.233], [1.582, 10.169, 15.654], [8.356, 0.614, 14.341], [4.644, 5.94, 16.393], [6.859, 4.127, 15.679], [9.315, 2.44, 12.086], [5.906, 9.096, 15.93], [6.322, 5.768, 16.204], [8.307, 8.373, 15.848], [2.994, 3.174, 14.354], [9.225, 9.073, 17.242], [6.27, 1.162, 12.2], [0.757, 6.528, 17.043], [4.638, 2.7, 14.829], [4.277, 9.72, 15.993]]}, "run_times": ["melt and quench of 2 cells with the learned potential PET-MAD, 64 runs (162 atoms): 2,179 to 6,500 s each on 4 vCPUs (AMD EPYC, Intel Xeon).", "r²SCAN relaxation, 127 runs (162 atoms): 92 to 948 s each on 16 vCPUs (AMD EPYC, Intel Xeon).", "HSE06 single point, 4 runs (162 atoms): 328 to 1,134 s each on 16 vCPUs (AMD EPYC, Intel Xeon)."]}